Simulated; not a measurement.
{"formula": "Li3VS4", "space_group": "P-43m", "property": "refractive index and optical absorption", "method": {"name": "r²SCAN+rVV10 by independent particles, moved to HSE06's gap, without excitons, local fields, phonons or spin–orbit coupling", "program": "dft", "known_error": "In our tests on 54 crystals with direct gaps over 1.2 eV, it missed the refractive index measured below the gap by 3% on average, while Abbe numbers were about a quarter too high, and absorption near the edge was often only half the measured."}, "notes": ["The onsets share the error of HSE06's gap. We have no test on such crystals, and in our tests on other compounds of early transition metals HSE06 was usually wider than the measured gap, mostly an edge of absorption, by 0.4 to 1.0 eV.", "The remaining notes are on the crystal's structure and ground state.", "The gap in r²SCAN+rVV10 is typically 20 to 30% too narrow, by our tests."], "structure": {"cell": {"a": 5.87}, "sites": [["Li", "3c", 0, 0.5, 0.5], ["V", "1b", 0.5, 0.5, 0.5], ["S", "4e", 0.2888, 0.2888, 0.2888]], "relaxed_in": "r²SCAN+rVV10", "starting_structure": "a calculated one from the Materials Project"}, "values": {"refractive_index_at_long_wavelengths": 2.02, "electronic_permittivity": 4.06, "refractive_index_at_589_nm": 2.15, "abbe_number": 9.3, "onset_of_direct_absorption_at_1_per_μm_eV": 3.47, "onset_above_band_gap_eV": 0.49, "onset_of_direct_absorption_at_10_per_μm_eV": 3.5, "direct_absorption_at_589_nm_per_μm": 0, "efficiency_of_an_ideal_solar_cell_0.5_μm_thick_by_direct_absorption_percent": 1.3}, "ground_state": {"method": "r²SCAN+rVV10", "program": "dft", "energy_above_hull_meV_per_atom": 33, "magnetic_order": "none"}, "notes_on_the_results": {"notes": ["Every transition is moved up by 0.85 eV, which makes the least direct gap 3.26 eV, as in HSE06. The band gap in HSE06 is 2.98 eV, and without phonons nothing is absorbed between the two.", "The transition across r²SCAN+rVV10's least direct gap, at M, is forbidden or nearly so: its Kane energy 2|p|²/m is under 0.01 eV. The first transition at that point whose mean Kane energy is 1 eV or more lies 2.23 eV higher.", "Up to 10 eV, the mean ε₂, smoothed by 0.1 eV, has peaks of 7.1 at 3.6 eV, 5.5 at 4.5 eV, 6.5 at 5.9 eV and 5.4 at 6.6 eV.", "Sunlight (AM1.5G) offers 2.0 mA/cm² above the band gap of 2.98 eV, of which a film 500 nm thick on a mirror, with no reflection at its front, absorbs 0.5 by direct transitions. With only the radiative loss of a perfect absorber with that gap, a film's efficiency would be 1.3%.", "The remaining notes are on the crystal's structure and ground state.", "Another structure of this formula, one from the Materials Project in space group Pmn2_1, lies 8 meV per atom below the crystal."]}, "run_times": {"this_property": ["HSE06 single point with band energies (8 atoms, 54 k-points, bands at 2 k-points): 9 s on 16 vCPUs (AMD EPYC).", "r²SCAN+rVV10 single point with independent-particle optics (8 atoms, 5×5×5 k-mesh, 66 bands, k·p interpolation between the k-points): 9 s on 4 vCPUs (AMD EPYC).", "r²SCAN+rVV10 single point with independent-particle optics (8 atoms, 5×5×5 k-mesh, 1 k-point for the optics, 20 empty bands): 6 s on 4 vCPUs (AMD EPYC).", "Together these used 3.4 vCPU-minutes."]}}